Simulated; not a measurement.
{"formula": "Sr2NiGe3", "space_group": "Pmm2", "property": "electric field gradients and quadrupole couplings", "method": {"name": "r²SCAN", "program": "our DFT code", "known_error": "In our tests on 74 crystals, 83 quadrupole couplings of various elements lay typically 10% from the measured ones, and within 25% four times in five, though small ones can be far off."}, "notes": ["The gradients are for atoms at rest. Vzz is the tensor's principal value of largest size. A coupling is the size of eQVzz/h, for the isotope's tabulated quadrupole moment Q (Stone, IAEA, INDC(NDS)-0833, 2021). A site's number counts its element's sites in the structure's order.", "The gradient at Ni is less sure than the known error says. In our repeats of gradients over 0.3 × 10²¹ V/m² that passed our other checks, our DFT code's and VASP's sizes differed by over a quarter at 17 of 48 sites of Ni and 12 of 44 of Ir, against 4% of all others."], "caution": "Some of these results are doubtful; see the notes after them.", "structure": {"cell": {"a": 4.119, "b": 4.689, "c": 7.334}, "sites": [["Sr", "1a", 0, 0, 0], ["Sr", "1c", 0.5, 0, 0.4897], ["Ni", "1b", 0, 0.5, 0.3219], ["Ge", "1b", 0, 0.5, 0.6367], ["Ge", "1d", 0.5, 0.5, 0.1801], ["Ge", "1d", 0.5, 0.5, 0.8356]], "relaxed_in": "r²SCAN", "starting_structure": "a calculated one from the Alexandria database"}, "values": {"sites": {"Sr1": {"Vzz_1e21_V_per_m2": -1.56, "asymmetry": 0.6, "isotope": "87Sr", "quadrupole_coupling_size_MHz": 11.5, "highest_NQR_line_MHz": 1.86}, "Sr2": {"Vzz_1e21_V_per_m2": 2.11, "asymmetry": 0.96, "isotope": "87Sr", "quadrupole_coupling_size_MHz": 15.6, "highest_NQR_line_MHz": 2.39}, "Ni": {"Vzz_1e21_V_per_m2": -1.11, "asymmetry": 0.64, "isotope": "61Ni", "quadrupole_coupling_size_MHz": 4.37, "highest_NQR_line_MHz": 2.33}, "Ge1": {"Vzz_1e21_V_per_m2": 8.44, "asymmetry": 0.01, "Vzz_axis": "along a", "isotope": "73Ge", "quadrupole_coupling_size_MHz": 40.0, "highest_NQR_line_MHz": 6.66}, "Ge2": {"Vzz_1e21_V_per_m2": -10.6, "asymmetry": 0.94, "Vzz_axis": "along a", "isotope": "73Ge", "quadrupole_coupling_size_MHz": 50.0, "highest_NQR_line_MHz": 7.71}, "Ge3": {"Vzz_1e21_V_per_m2": -6.63, "asymmetry": 0.44, "Vzz_axis": "along b", "isotope": "73Ge", "quadrupole_coupling_size_MHz": 31.4, "highest_NQR_line_MHz": 5.16}}}, "ground_state": {"method": "r²SCAN", "program": "our DFT code", "energy_above_hull_meV_per_atom": 22, "magnetic_order": "none"}, "notes_on_the_results": {"notes": ["By Löwdin's projections, Ge1's p orbital along the axis of Vzz holds 0.85 electrons, and the two across it 1.07 each on average; Ge2's p orbital along the axis of Vzz holds 1.11 electrons, and the two across it 0.99 each on average; Ge3's p orbital along the axis of Vzz holds 1.13 electrons, and the two across it 0.86 each on average. These counts move charge from anions to cations, so they compare only between sites with like neighbours, and to about 0.03 electron. In our tests such counts followed large changes of a gradient, but not always those of about 10%.", "At Sr1, Sr2 and Ni, a coarser mesh of k-points may change the gradient by up to a quarter, or by 0.04 × 10²¹ V/m² where it is small.", "Where the asymmetry is near 1, Vzz's sign and axis say little.", "The remaining notes are on the crystal's structure and ground state.", "The crystal lies 22 meV per atom above another structure of this formula, one from Alexandria in space group Fmmm."]}, "run_times": {"this_property": ["Our DFT code, r²SCAN single point with electric field gradients (6 atoms, 2,688 k-points): 21 s on 16 vCPUs (AMD EPYC).", "Our DFT code, r²SCAN single point with electric field gradients (6 atoms, 1,320 k-points): 53 s on 4 vCPUs (AMD EPYC).", "Our DFT code, r²SCAN single point (6 atoms, 630 k-points): 51 s on 4 vCPUs (Intel Xeon).", "Together these used 13 vCPU-minutes."]}}